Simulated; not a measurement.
{"formula": "Tb", "space_group": "P6_3/mmc", "property": "the elastic constants, and the bulk, shear and Young's moduli", "method": {"name": "small strains, starting from the crystal as relaxed in revTPSS", "program": "VASP 6.6.1", "run_in": "revTPSS", "as_run": ["VASP strained the relaxed crystal, in revTPSS."], "in_general": "The cell is strained slightly along each independent direction, its atoms are relaxed, and the elastic constants are read from the stresses, in the ground state's own method and magnetic order. The moduli are Hill's means for a dense polycrystal at 0 K. They say how a perfect crystal gives at first, and nothing of when it yields or breaks. Our DFT code, VASP or ABINIT gives the forces and stresses, and our own scripts fit the constants to them. Outside our DFT code they also relax the atoms, and they correct VASP's stress for its cutoff.", "caveats": ["Our PAW files hold the 4f electrons of Tb in the core, as those of a trivalent ion, so its 4f moments and levels are left out unless a method treats that shell by name."]}, "notes": ["VASP strained the relaxed crystal, in revTPSS."], "structure": {"cell": {"a": 3.574, "c": 5.597}, "sites": [["Tb", "2c", "1/3", "2/3", 0.25]], "relaxed_in": "revTPSS", "starting_structure": "a measured one from the Crystallography Open Database"}, "values": {"bulk_modulus_in_GPa": 41, "shear_modulus_in_GPa": 25, "Young's_modulus_in_GPa": 63}, "notes_on_the_results": {"notes": ["Elastic constants in GPa (atoms relaxed under strains of about 2%, x along a and y in the plane of a and b): C₁₁ = 73.3, C₁₂ = 21.5, C₁₃ = 23.4, C₃₃ = 87.5, C₄₄ = 23.1.", "A polycrystal, by Hill's mean: bulk modulus 41.0 GPa, shear modulus 25.4 GPa, Young's modulus 63.1 GPa, Poisson's ratio 0.24."]}, "run_times": {"this_calculation": ["The learned potential PET-OMat, finite-difference Hessian to precondition DFT's relaxation, 4 runs (2 atoms): 1 to 9 s each on 4 vCPUs (AMD EPYC), summing to 20 s.", "VASP, revTPSS relaxation in a fixed cell for the elastic constants, 2 runs (2 atoms, 7,935 k-points, 1 step): 76 s to 2.0 min each on 16 vCPUs (AMD EPYC).", "VASP, revTPSS relaxation in a fixed cell for the elastic constants, 2 runs (2 atoms, 7,935 k-points, 3 steps): 7.0 to 8.4 min each on 32 vCPUs.", "Together these used 9.1 vCPU-hours."]}}